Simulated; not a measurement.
{"formula": "Sc3Pt2Si4", "space_group": "C2/m", "property": "optical response and colour of a metal", "method": {"name": "r²SCAN", "program": "dft", "known_error": "In our tests on 21 metals, its reflectance near 633 nm missed the measured one by 4 percentage points in the median, but by 19 to 28 in copper, TiN and AuAl₂, and in an earlier test by 38 in VN."}, "notes": ["The spectrum is that of independent particles, without local fields or spin–orbit coupling. The free electrons' damping isn't calculated, but taken as 0.1 eV. The transitions between bands are smeared by 0.1 eV, and their lifetimes, which would smooth peaks and dips, are left out.", "A reflectance is a flat surface's at normal incidence, and the colour is that of its mirror reflection in daylight. They and ε are means over polarisations. The film is free-standing and has that mean ε, and the sunlight is AM1.5G. The sphere is far smaller than the wavelength, and a value for a range is a mean over photon energy.", "The lowest plasmon is taken as the first energy at which ε₁ rises through zero with an ε₂ under 2, or under 5 if that zero is sharp. The strongest peak of energy loss can lie far higher. Over 8 eV ε₁ often grazes zero, so the plasmon can be many eV wide, and another zero could have counted. Its energy hasn't been tested against measurement."], "values": {"unscreened_plasma_energy_of_free_electrons_eV": 3.09, "least_unscreened_plasma_energy_over_polarisations_eV": 2.41, "polarisation_of_plasmon_and_onset": "in the direction in which the crystal conducts best", "lowest_plasmon_eV": 17.46, "interband_onset_eV": null, "reflectance_percent": {"450 nm": 47, "550 nm": 52, "633 nm": 55, "650 nm": 55}, "permittivity_at_633_nm": {"ε1": 1.3, "ε2": 22}, "interband_ε2": {"0.5 eV": 68, "0.75 eV": 45, "1 eV": 30, "1.25 eV": 24, "1.5 eV": 23, "2 eV": 22, "3 eV": 13, "5 eV": 10}, "colour_CIELAB": {"L*": 77, "a*": 1, "b*": 5, "C*": 5}, "sunlight_absorbed_by_an_opaque_piece_percent": 45, "daylight_through_a_10_nm_film_percent": 25, "width_of_hyperbolic_range_eV": 0.0, "absorption_of_a_small_sphere_in_water_um2_per_um3": {"400 to 700 nm": 16, "700 to 1350 nm": 5.1}, "mean_interband_ε2_from_800_to_2500_nm": 36}, "structure": {"cell": {"a": 9.813, "b": 4.132, "c": 7.896, "beta": 109.11}, "sites": [["Sc", "2a", 0, 0, 0], ["Sc", "4i", 0.364, 0, 0.3084], ["Pt", "4i", 0.3481, 0, 0.6869], ["Si", "4i", 0.0939, 0, 0.4276], ["Si", "4i", 0.2727, 0, 0.9395]], "relaxed_in": "r²SCAN", "starting_structure": "a calculated one from the Alexandria database"}, "ground_state": {"method": "r²SCAN", "program": "dft", "energy_above_hull_meV_per_atom": 40, "magnetic_order": "none"}, "notes_on_the_results": {"notes": ["The free electrons' plasma energy is 3.09 eV (3.6 at 23° from a, 3.2 along b and 2.4 at 42° from c). The plasmon is given for light polarised in the direction in which the crystal conducts best. That polarisation's ε₁ first rises through zero at 1.04 eV, but with an ε₂ of 19 that is too damped to count as a plasmon. The lowest zero that is sharp, or has little loss, is the plasmon at 17.46 eV.", "Up to 8 eV, the mean ε₂ of the transitions between bands has a local peak of 67 at 0.5 eV. For light polarised in the direction in which the crystal conducts best, the ε₂ of the transitions between bands is already over 1 at 0.3 eV, the lowest energy that is looked at, so no onset is given. A clear window, in which it stays under 1 just above the plasmon, is looked for only where the plasmon lies under 5 eV.", "At 633 nm, by axis, ε is −1.4 + 20i along b, −0.88 + 20i nearly perpendicular to the bc plane and 6.2 + 27i at 5° from c.", "The absorption of a small sphere of it in water has no strong, clear peak between 0.5 and 5 eV, but rises to 50 μm² per μm³ by 5 eV. The sphere's plasmon needs ε₁ near −3.5 and a small ε₂.", "From 0.3 eV, the lowest energy that is looked at, to 2.88 eV, ε₁ is negative for one polarisation and positive for another, and that is the widest of several such stretches. But to count as hyperbolic it has to be larger in size than ε₂ in both, and no such range is 0.05 eV wide. Within that stretch it comes nearest at 0.39 eV, where ε is −52 + 65i at 31° from a and 33 + 65i at 51° from c."]}, "run_times": {"this_property": ["r²SCAN single point with independent-particle optics (9 atoms, 480 k-points, 240-point k-mesh for the optics, 115 bands, k·p interpolation between the k-points): 27 s on 16 vCPUs (AMD EPYC)."]}}